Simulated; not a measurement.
{"formula": "Ti2AgAl", "space_group": "P4/mmm", "property": "orbital make-up of the electronic states", "method": {"name": "r²SCAN, with Löwdin's projections of the states", "program": "our DFT code", "known_error": "In our tests on 61 crystals, our DFT code and VASP agreed within 0.05 eV on a centre and 1 point on a share nine times in ten, but another choice of orbitals often changes a share by 10 to 60% of itself, and typically moves a centre by 0.1 eV, or by 0.3 for an early metal's d and 0.7 for a metal's p."}, "notes": ["Our DFT code projects the states on free atoms' orbitals, made orthogonal by Löwdin's method, and our own script averages over energy, so counts and shares are approximate.", "A shell's centre is the mean energy of the middle 80% of its filled states, over all its element's atoms, and its marks are the means around their 10% and 90% points. Its count includes its share of the bonds, so a formally empty shell has one too.", "Energies are from the Fermi level, and states are counted down to −12 eV, or −17 for Ti 3d and Al 3p. A shell may have gaps between its marks, so its centre is a mean and needn't be a level. Weight in a distant band can pull a mark far out, and the centre too.", "Densities of states are of both spins, and are converged to about 5%, except beside narrow peaks and in dips. Those at the Fermi level are averaged over about 0.1 eV, so beside a steep edge they take in its tail.", "The rest of the states lies in shells that aren't named, such as most elements' outer s, or in no orbital, as between the atoms. Most metals' empty p shells aren't projected on, so their neighbours' counts and shares take in part of that weight.", "The remaining notes are on the crystal's structure and ground state.", "r²SCAN can give a metal moments that are too large, or that the real one lacks, and can choose the wrong order."], "caution": "The crystal's structure or ground state is in some doubt; see the notes after the results.", "values": {"filled_shells": {"Ti 3d": {"electrons_per_atom": 2.9, "centre_eV": -1.44, "lower_mark_eV": -4.2, "upper_mark_eV": -0.3}, "Ag 4d": {"electrons_per_atom": 9.7, "centre_eV": -5.53, "lower_mark_eV": -6.0, "upper_mark_eV": -4.5}, "Al 3p": {"electrons_per_atom": 2.7, "centre_eV": -2.73, "lower_mark_eV": -5.9, "upper_mark_eV": -0.6}}, "states_at_the_fermi_level_per_eV_per_atom": 0.59, "mean_states_per_eV_per_atom_in_ranges_from_the_fermi_level": {"−1.5 to 0 eV": 0.83, "−0.3 to 0 eV": 0.64, "0 to 0.3 eV": 0.55, "0 to 1.5 eV": 0.8}, "shares_at_the_fermi_level_percent": {"Ti 3d": 75, "Al 3p": 11, "Ag 4d": 4, "the rest": 10}, "states_at_the_fermi_level_per_eV_per_atom_of_its_element": {"Ti 3d": 0.88, "Ag 4d": 0.091, "Al 3p": 0.27}}, "structure": {"cell": {"a": 3.948, "c": 4.259}, "sites": [["Ti", "2e", 0, 0.5, 0.5], ["Ag", "1a", 0, 0, 0], ["Al", "1c", 0.5, 0.5, 0]], "relaxed_in": "r²SCAN", "starting_structure": "a calculated one from the Alexandria database"}, "ground_state": {"method": "r²SCAN", "program": "our DFT code", "energy_above_hull_meV_per_atom": 51, "magnetic_order": "ferromagnetic", "kind_of_order_is_decided_in_this_method": false}, "notes_on_the_results": {"notes": ["Within 1.5 eV of the Fermi level the density of states, per eV and atom and averaged over about 0.1 eV, is highest (1.13) at the upper end of that range. Within 1.5 eV of the Fermi level it is lowest (0.51) at +0.35 eV.", "The remaining notes are on the crystal's structure and ground state.", "The magnetic order is undecided, since the lowest states are too close to rank with confidence."]}, "run_times": {"this_property": ["Our DFT code, r²SCAN single point with density of states (4 atoms, 648 k-points, 4,624-point k-mesh for the density of states, spin-polarised): 77 s on 4 vCPUs (Intel Xeon)."]}}